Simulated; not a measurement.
{"formula": "RuSi", "space_group": "P2_13", "property": "point defect", "of": {"defect": "As on Si's site"}, "method": {"name": "r²SCAN supercell at one k-point, searched from several starting structures in PBEsol, corrected for its size, and set against HSE06's band edges, with the energies of the states that are stable or nearly so from a larger supercell of 160 atoms", "program": "VASP 6.6.1, with our DFT code for the band edges and the permittivity, and pydefect 0.10.1 for the correction", "known_error": "Twenty donors' levels were 0.15 eV from measured ones on average, but the seven deeper than 0.1 eV were 0.4 off and the worst 1.4; formation energies were 0.5 eV off for Schottky and Frenkel pairs, nearly all in halides, and a like calculation of neutral oxygen vacancies was 0.8 eV off; those tests had no larger supercell."}, "notes": ["Only the nearest neighbours are listed, so longer bonds may be left out.", "The remaining notes are on the crystal's structure and ground state.", "In an intermetallic compound, boride, carbide or silicide of a transition metal, the gap in r²SCAN can be too wide as well as too narrow."], "caution": "Some of these results are doubtful; see the notes after them.", "structure": {"cell": {"a": 4.705}, "sites": [["Ru", "4a", 0.1207, 0.1207, 0.1207], ["Si", "4a", 0.4125, 0.4125, 0.4125]], "relaxed_in": "r²SCAN", "starting_structure": "a calculated one from the Materials Project"}, "values": {"host_band_gap_eV": 0.74, "stable_charges": [1, 0], "further_charges_may_be_stable": true, "transition_levels": [{"charges": "+1/0", "above_valence_band_eV": null, "below_conduction_band_eV": null}], "formation_energy_with_fermi_level_at_valence_band_top_eV": {"+1": 0.33, "0": null}, "formation_energy_with_fermi_level_in_mid_gap_eV": 0.7, "growth_for_these_energies": {"favours_the_defect": "most", "chemical_potentials_from_elements_at_0_K_eV": {"As": -0.68, "Si": -1.32}, "in_equilibrium_with": ["elemental Ru", "solid RuAs₂ from the Materials Project"]}}, "ground_state": {"method": "r²SCAN", "program": "our DFT code", "energy_above_hull_meV_per_atom": 0, "magnetic_order": "none"}, "notes_on_the_results": {"notes": ["Charges from +1 to −1 were calculated, in a supercell of 72 atoms whose images lie 10.5 Å apart. There, at one mean-value k-point, away from Γ, VASP relaxed nine defect structures with PBEsol, and then, with r²SCAN, the best at each charge that the defect held. A relaxation stops, often at its first step in the second functional, once it is predicted to gain under 4 meV more in the first or 8 meV in the second, and that gain is counted. One that runs out of steps may have up to 50 meV left. The size correction (after Kumagai and Oba) uses a static permittivity of 46, from our DFT code's perturbation theory with r²SCAN. That functional gives this crystal a direct gap of only 0.40 eV, so the permittivity is a rough one, from a coarse k-mesh that avoids the points of high symmetry.", "Aligned by the mean electrostatic potential, HSE06's valence-band top lies 0.29 eV below r²SCAN's, and its conduction-band bottom 0.16 eV above r²SCAN's, whose gap is 0.29 eV with the supercell's settings. Unless it is said below, a deep level stays put while those edges move, so its depth changes by that edge's shift.", "With r²SCAN, VASP also relaxed the states that are stable or nearly so in a larger supercell, of 160 atoms whose images lie 14.1 Å apart, and corrected them likewise. That changed their energies by +0.01 eV at +1. The results include those changes, while the structures and any other state's energy are the first cell's. Counting from the valence-band top, the first cell alone gave (+1/0) not settled.", "The level (+1/0) isn't settled: at a charge of 0, no state was found that holds its electron, but with a calculated band mass of 20 free-electron masses that would be bound too tightly for a hydrogen-like model. It isn't known whether the defect can turn negative.", "At a charge of +1, it has 7 Ru at 2.40 to 2.71 Å, where Si had 7 Ru at 2.38 to 2.70 Å.", "These further numbers aren't settled. With a calculated band mass of 20 free-electron masses, a hydrogen-like model would bind the electron at a charge of 0 by roughly 0.13 eV, though it doesn't hold for so tight an orbit.", "These numbers aren't settled, and are only for information. With the Fermi level at the valence-band top, the formation energy came out at 1.02 eV or less at a charge of 0. A bound isn't a run's energy, but that of the next charge with a weakly bound carrier added."]}, "run_times": {"this_property": ["Our DFT code, r²SCAN single point (8 atoms, 5×5×5 k-mesh): 2 s on 4 vCPUs (AMD EPYC).", "Our DFT code, HSE06 single point with band energies, 3 runs (8 atoms, 128 k-points): from 31 s (bands at 3 k-points) to 77 s (bands at 10 k-points) on 16 vCPUs (AMD EPYC), summing to 3.0 min.", "Our DFT code, r²SCAN single point with band energies (8 atoms, 250 k-points, bands at 4 k-points): 3 s on 4 vCPUs (AMD EPYC).", "Our DFT code, r²SCAN DFPT permittivity and Born charges with their ground state (8 atoms, 5×5×5 k-mesh): 69 s on 4 vCPUs (AMD EPYC).", "Our DFT code, r²SCAN DFPT Γ-point phonons with their ground state (8 atoms, 5×5×5 k-mesh): 4.8 min on 4 vCPUs (AMD EPYC).", "pydefect, finite-size charge corrections, 9 runs: 2 to 3 s each on 4 vCPUs (AMD EPYC), summing to 19 s.", "Its runs, timed or not, include those on the perfect crystal, and any on an element, but not those behind its hull of competing phases."]}}